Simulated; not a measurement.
{"formula": "TaPd3Au", "space_group": "C2/m", "property": "Mössbauer parameters", "of": {"nucleus": "197Au"}, "method": {"name": "r²SCAN", "program": "dft", "known_error": "Those of linear gold(I) were 11 to 38% too small, and those of square-planar gold(III) up to 1.9 mm/s off, most of all where the measured one is near zero."}, "notes": ["Spin–orbit coupling is left out, which can move the gradients at and beside Ta and Au. In our tests it moved some heavy elements' by next to nothing, and Bi's in Bi₂Se₃ by over half.", "The line was fitted to shifts from −1.47 to +2.45 mm/s, so one outside that range may be further off."], "values": {"sites": {"Au": {"isomer_shift_mm_per_s": null, "quadrupole_splitting_mm_per_s": -0.98, "Vzz_1e21_V_per_m2": -8.43, "asymmetry": 0.76, "Vzz_axis": "along b"}}}, "structure": {"cell": {"a": 13.611, "b": 4.628, "c": 5.506, "beta": 112.5}, "sites": [["Ta", "4i", 0.1852, 0, 0.1723], ["Pd", "4i", 0.0013, 0, 0.7547], ["Pd", "4i", 0.1928, 0, 0.6867], ["Pd", "4i", 0.3784, 0, 0.124], ["Au", "4i", 0.3861, 0, 0.6269]], "relaxed_in": "r²SCAN", "starting_structure": "a calculated one from the Alexandria database"}, "ground_state": {"method": "r²SCAN", "program": "dft", "energy_above_hull_meV_per_atom": 80, "magnetic_order": "none"}, "notes_on_the_results": {"notes": ["The parameters are for atoms at rest. Velocities are for the γ ray of 77.3 keV. The splitting has the sign of eQVzz, for the ground level's tabulated quadrupole moment Q of +547 mb (Stone, IAEA, INDC(NDS)-0833, 2021).", "At Au the isomer shift comes out as +2.89 mm/s.", "By Löwdin's projections in the DFT code, Au's d orbitals hold 9.60 electrons, and dxy + dx²−y² − (dxz + dyz)/2 − dz² is +0.03, with z along the axis of Vzz. These counts move charge from anions to cations, so they compare only between sites with like neighbours, and to about 0.03 electron. A positive imbalance makes Vzz more positive, but uneven p orbitals, which aren't counted, often outweigh it.", "The isomer shift is against a source in Pt, from the density at the nucleus by a straight line that is fitted to the measured shifts of 12 sites. It misses those by nearly a fifth of their range, so the shift isn't given as a value."]}, "run_times": {"this_property": ["r²SCAN single point with electric field gradients (10 atoms, 2,700 k-points): 2.4 min on 16 vCPUs (Intel Xeon).", "r²SCAN single point with electric field gradients on a coarser k-mesh as a check (10 atoms, 1,176 k-points): 4.2 min on 4 vCPUs (Intel Xeon).", "r²SCAN single point (10 atoms, 576 k-points): 12 s on 16 vCPUs (AMD EPYC).", "Together these used 59 vCPU-minutes."]}}